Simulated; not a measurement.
{"title": "The residual resistivity of TiN (rock salt) with S on sites of N, 2.9 for each 100 of all its sites, which is 6% of its N sites", "composition, at.%": {"Ti": 50.0, "N": 47.1, "S": 2.9}, "the perfect crystal": "TiN (rock salt), Fm-3m (225)", "series": ["The residual resistivity of TiN (rock salt) with S on sites of N", "The residual resistivity of TiN (rock salt) with defects, about 3 for each 100 of all the crystal's sites", "The residual resistivity of nitrides with S on sites of N, about 3 for each 100 of all the crystal's sites"], "method": "The Kubo–Greenwood formula, summed by our own script on the levels and velocities of plane-wave PAW DFT in VASP 6.6.1, in r²SCAN, PBEsol and LDA, all on structures that PBEsol relaxed at 520 eV on 2×2×2 k-points. Each method has one self-consistent run on each cell, on 8 other inequivalent k-points, at 400 eV, with a Gaussian smearing of 0.1 eV and the PBE PAW datasets N, S and Ti_pv. The runs have no spin, and no moments were tried. A periodic cell conducts perfectly by itself, so each one's conductivity, as a mean over directions, was summed with an added scattering rate η of 0.1 to 0.5 eV (a Lorentzian's half width), and fitted to 1/(ρ + aη) + cη. The result is the cells' mean ρ, and the extrapolation is our own. The atoms are at rest, so it leaves out phonons, as well as grain boundaries, surfaces, spin–orbit coupling and localisation beyond the cell.", "structures found by": "Three supercells of different shapes each had 104 Ti and 104 N sites. In each, 6 random N atoms were replaced by S. Each cell was shaken and relaxed on the learned potential PET-MAD, and PBEsol then relaxed its atoms and its cell. The disorder is frozen in, and wasn't annealed. We didn't calculate whether the crystal would hold so much, or would hold it in this form, so a real film may instead have other defects, clusters or a second phase.", "our tests": "We compared about 680 of our results with about 3 defects for each 100 sites, in PBEsol, with the dilute limit by another method and program, which they needn't match exactly. In hosts with ample carriers, about 530 defects with no spin gave a median of 0.99 times that limit, with four fifths between 0.78 and 1.22 times, and all between 0.3 and 2.5. Another 70 weak scatterers, whose limit is under 5 µΩ·cm, gave 0.8 to 2.3 times, and 34 that were run with spin 0.2 to 1.9. In semimetals and other hosts with few carriers, 46 gave 0.1 to 3.3 times. That leaves out the cases that we call unresolved and ten whose guests lay in another place, and no larger amount was compared. The functionals share these errors, so their spread is no bound on them.", "lab check": "This method narrowly passed its lab check on crystals. r²SCAN (or PBEsol, for three with moments) was off by a factor of 1.32 on average, where our limit for passing is 1.35, against the measured residual resistivities of 21 crystals with 2 to 26% of vacancies or solutes. It gave 0.6 to 1.3 times the measured value, but 3.5 times for one nitride whose perfect crystal is unstable. It put in the right order all ten pairs that differ only in amount, and whose measured values differ by over 20%. None had interstitials or exchanged atoms, and none was of NiAl, TiN, Ru, Mo, Rh or Ir.", "results": {"r²SCAN": {"the residual resistivity, in µΩ·cm": 19.7, "the same from each cell alone, µΩ·cm": [21.4, 21.1, 16.5], "the same from η of 0.2 to 0.6 eV, µΩ·cm": 21.5, "the same for the perfect crystal, which should give zero, µΩ·cm": 0.2, "states at the Fermi level, per eV and atom": 0.4, "the perfect crystal's states there": 0.41}, "PBEsol": {"the residual resistivity, in µΩ·cm": 19.3, "the same from each cell alone, µΩ·cm": [20.8, 20.8, 16.4], "the same from η of 0.2 to 0.6 eV, µΩ·cm": 21.2, "the same for the perfect crystal, which should give zero, µΩ·cm": 0.2, "states at the Fermi level, per eV and atom": 0.41, "the perfect crystal's states there": 0.42}, "LDA": {"the residual resistivity, in µΩ·cm": 19.6, "the same from each cell alone, µΩ·cm": [20.9, 21.1, 16.6], "the same from η of 0.2 to 0.6 eV, µΩ·cm": 21.4, "the same for the perfect crystal, which should give zero, µΩ·cm": 0.2, "states at the Fermi level, per eV and atom": 0.41, "the perfect crystal's states there": 0.42}}, "the methods' range, as % of their mean": 2, "the resistivity over the number of defects for each 100 of all the sites, µΩ·cm": {"r²SCAN": 6.8, "PBEsol": 6.7, "LDA": 6.8}, "each element's rough share of the states at the Fermi level within the atoms' spheres, in r²SCAN, %": {"Ti": 89, "N": 10, "S": 1}, "the relaxed cells, in PBEsol": {"density, g/cm³": 5.42, "the perfect crystal's density, g/cm³": 5.51, "swelling over the perfect crystal with as many sites, % by volume (unsure by 0.5 points or more)": 3.3, "the largest principal strain of any cell against the perfect crystal, at equal volumes, % (unsure by up to 2 points)": 0.2, "rms move of the atoms from their sites, Å": 0.09, "shortest and typical distance from an atom of the first element to the nearest of the second, Å": {"S–S": [2.79, 4.59], "S–N": [2.89, 2.97], "S–Ti": [2.23, 2.32], "N–N": [2.87, 2.96], "N–Ti": [1.94, 2.11], "Ti–Ti": [2.68, 2.87]}}, "the first cell": {"vectors, Å": [[6.383, -8.512, 6.39], [-10.638, -6.382, 0.003], [4.257, -6.38, -10.645]], "atoms, Å": [["N", -2.22, -17.04, -4.25], ["N", -2.11, -8.5, -8.52], ["N", 6.4, -14.9, -2.13], ["N", 8.51, -12.78, -2.2], ["N", -0.02, -17.04, -2.1], ["N", 2.2, -10.63, -6.41], ["N", 4.26, -8.52, -6.4], ["N", -4.26, -12.79, -6.39], ["N", 2.14, -12.67, -4.34], ["N", 4.27, -10.63, -4.26], ["N", -4.32, -14.91, -4.26], ["N", 2.15, -14.89, -2.11], ["N", 4.27, -12.76, -2.15], ["N", 6.37, -10.64, -2.12], ["N", -2.13, -14.9, -2.12], ["N", -4.26, -8.58, -6.3], ["N", 4.28, -14.84, 0.01], ["N", 6.45, -12.76, -0.01], ["N", -2.13, -17.01, 0.01], ["N", 0.03, -8.49, -6.39], ["N", 2.13, -6.39, -6.41], ["N", -6.44, -10.66, -6.39], ["N", -2.13, -12.77, -4.26], ["N", 0.0, -10.58, -4.25], ["N", 2.14, -8.55, -4.27], ["N", 4.26, -6.39, -4.33], ["N", -4.2, -10.64, -4.23], ["N", 0.0, -12.76, -2.13], ["N", 2.13, -10.62, -2.13], ["N", 4.24, -8.51, -2.14], ["N", -4.26, -12.77, -2.13], ["N", -0.01, -14.89, 0.08], ["N", 4.27, -10.69, 0.0], ["N", -4.25, -14.9, 0.01], ["N", -4.25, -6.39, -4.22], ["N", 4.19, -12.76, 2.16], ["N", 6.37, -10.62, 2.14], ["N", -2.14, -14.83, 2.14], ["N", -2.13, -8.49, -4.23], ["N", -0.02, -6.38, -4.26], ["N", -6.38, -8.5, -4.24], ["N", -2.12, -10.63, -2.06], ["N", -0.01, -8.49, -2.12], ["N", 2.11, -6.38, -2.13], ["N", -6.38, -10.63, -2.12], ["N", -2.14, -12.76, 0.0], ["N", -0.01, -10.61, 0.0], ["N", 2.11, -8.45, 0.01], ["N", -4.26, -10.62, 0.0], ["N", 0.0, -12.75, 2.15], ["N", 2.13, -10.62, 2.14], ["N", 4.25, -8.51, 2.14], ["N", -4.27, -12.77, 2.14], ["N", -6.39, -6.37, -2.13], ["N", 2.12, -12.76, 4.33], ["N", 4.26, -10.65, 4.27], ["N", -4.25, -14.91, 4.26], ["N", -4.26, -8.5, -2.12], ["N", -2.14, -6.37, -2.12], ["N", -0.01, -4.25, -2.11], ["N", -8.51, -8.51, -2.12], ["N", -2.13, -8.49, -0.01], ["N", -0.08, -6.38, 0.0], ["N", 2.12, -4.25, 0.07], ["N", -6.38, -8.44, 0.0], ["N", -2.13, -10.63, 2.06], ["N", 0.0, -8.5, 2.12], ["N", 2.12, -6.38, 2.15], ["N", -6.39, -10.64, 2.14], ["N", -2.13, -12.76, 4.26], ["N", 0.01, -10.63, 4.24], ["N", 2.14, -8.51, 4.26], ["N", 4.25, -6.4, 4.32], ["N", -0.01, -17.05, -6.41], ["N", -6.38, -4.27, -0.06], ["N", 6.45, -17.01, -4.25], ["N", 8.52, -14.92, -4.26], ["N", 0.0, -19.25, -4.26], ["N", -4.25, -6.38, 0.0], ["N", -2.13, -4.26, 0.01], ["N", 0.0, -2.14, 0.0], ["N", -8.51, -6.44, 0.01], ["N", -4.25, -8.5, 2.06], ["N", -2.13, -6.37, 2.12], ["N", 0.01, -4.26, 2.13], ["N", -4.25, -14.9, -8.51], ["N", 2.15, -14.88, -6.43], ["N", 4.27, -12.76, -6.4], ["N", 6.37, -10.65, -6.39], ["N", -2.13, -14.97, -6.38], ["N", 4.36, -14.88, -4.27], ["N", 6.39, -12.77, -4.26], ["N", -2.13, -12.77, -8.52], ["N", 0.01, -10.63, -8.53], ["N", 2.15, -8.52, -8.52], ["N", 4.27, -6.41, -8.52], ["N", -4.26, -10.65, -8.53], ["N", 0.02, -12.77, -6.41], ["S", 0.03, -14.93, -4.26], ["S", -2.1, -10.66, -6.38], ["S", 2.12, -12.76, 0.0], ["S", 2.13, -4.24, -4.25], ["S", 4.24, -6.37, 0.0], ["S", 2.09, -16.99, -4.25], ["Ti", 6.37, -12.77, -6.38], ["Ti", 2.12, -19.34, -4.27], ["Ti", 4.44, -17.02, -4.26], ["Ti", 6.39, -14.88, -4.26], ["Ti", 8.5, -12.81, -4.26], ["Ti", -0.01, -12.73, -8.52], ["Ti", 2.15, -10.63, -8.53], ["Ti", 4.27, -8.52, -8.52], ["Ti", -2.14, -17.0, -6.39], ["Ti", 0.03, -14.91, -6.6], ["Ti", 2.15, -12.77, -6.4], ["Ti", 4.24, -10.63, -6.4], ["Ti", -0.24, -17.26, -4.26], ["Ti", 2.37, -14.67, -4.29], ["Ti", 4.29, -12.75, -4.27], ["Ti", 6.39, -10.66, -4.25], ["Ti", 0.01, -19.18, -2.14], ["Ti", 2.13, -17.03, -1.92], ["Ti", 4.26, -14.89, -2.13], ["Ti", 6.38, -12.76, -2.14], ["Ti", -4.25, -12.78, -8.5], ["Ti", -2.13, -10.62, -8.71], ["Ti", 0.02, -8.51, -8.5], ["Ti", 2.14, -6.41, -8.53], ["Ti", -4.27, -14.92, -6.4], ["Ti", -2.12, -12.98, -6.39], ["Ti", 0.22, -10.62, -6.41], ["Ti", 2.14, -8.49, -6.42], ["Ti", 4.24, -6.41, -6.38], ["Ti", -2.32, -14.89, -4.23], ["Ti", -0.03, -12.57, -4.28], ["Ti", 2.14, -10.61, -4.26], ["Ti", 4.28, -8.52, -4.27], ["Ti", -2.14, -17.0, -2.12], ["Ti", 0.03, -14.9, -1.92], ["Ti", 2.13, -12.76, -2.33], ["Ti", 4.25, -10.64, -2.13], ["Ti", -0.03, -17.04, 0.03], ["Ti", 2.13, -15.08, 0.04], ["Ti", 4.44, -12.76, -0.01], ["Ti", 6.4, -10.64, 0.01], ["Ti", -4.43, -10.64, -6.4], ["Ti", -2.09, -8.33, -6.38], ["Ti", 0.03, -6.38, -6.39], ["Ti", 2.13, -4.27, -6.58], ["Ti", -4.24, -12.77, -4.27], ["Ti", -2.16, -10.61, -4.05], ["Ti", -0.02, -8.52, -4.25], ["Ti", 2.1, -6.57, -4.27], ["Ti", -4.29, -14.9, -2.11], ["Ti", -2.12, -12.79, -2.15], ["Ti", 0.03, -10.63, -2.11], ["Ti", 2.12, -8.49, -2.12], ["Ti", 4.24, -6.38, -2.33], ["Ti", -2.15, -14.9, 0.0], ["Ti", -0.19, -12.74, 0.01], ["Ti", 2.11, -10.44, 0.01], ["Ti", 4.27, -8.69, 0.01], ["Ti", -2.14, -16.82, 2.15], ["Ti", 0.02, -14.87, 2.13], ["Ti", 2.14, -12.76, 2.33], ["Ti", 4.24, -10.63, 2.14], ["Ti", -6.19, -10.63, -4.23], ["Ti", -4.24, -8.5, -4.24], ["Ti", -2.14, -6.38, -4.23], ["Ti", -0.19, -4.24, -4.23], ["Ti", -4.27, -10.64, -2.1], ["Ti", -2.13, -8.49, -2.12], ["Ti", -0.01, -6.36, -2.14], ["Ti", 2.13, -4.26, -1.92], ["Ti", -4.08, -12.76, 0.0], ["Ti", -2.14, -10.6, 0.0], ["Ti", -0.03, -8.51, 0.0], ["Ti", 1.92, -6.41, 0.02], ["Ti", -4.28, -14.88, 2.14], ["Ti", -2.13, -12.79, 2.15], ["Ti", 0.02, -10.63, 2.12], ["Ti", 2.13, -8.49, 2.15], ["Ti", 4.24, -6.4, 2.32], ["Ti", -2.13, -14.9, 4.27], ["Ti", -0.02, -12.74, 4.28], ["Ti", 2.13, -10.63, 4.25], ["Ti", 4.27, -8.54, 4.26], ["Ti", -6.39, -8.51, -2.14], ["Ti", -4.27, -6.38, -2.11], ["Ti", -2.12, -4.25, -2.1], ["Ti", 0.01, -2.14, -2.13], ["Ti", -6.37, -10.43, 0.01], ["Ti", -4.24, -8.49, 0.02], ["Ti", -2.13, -6.37, 0.0], ["Ti", -0.03, -4.25, 0.01], ["Ti", -4.28, -10.66, 2.12], ["Ti", -2.12, -8.49, 2.11], ["Ti", 0.0, -6.37, 2.14], ["Ti", 2.13, -4.27, 2.13], ["Ti", -4.25, -12.78, 4.25], ["Ti", -2.12, -10.62, 4.06], ["Ti", 0.02, -8.52, 4.23], ["Ti", -8.53, -8.48, 0.01], ["Ti", -6.36, -6.41, 0.0], ["Ti", -4.23, -4.26, -0.01], ["Ti", -2.13, -2.14, 0.01], ["Ti", 6.37, -8.52, 6.38], ["Ti", -6.39, -8.51, 2.13]]}, "run_times": ["relaxations with the learned potential PET-MAD, and not DFT, 4 runs (208 atoms): 25 to 31 s each on 4 vCPUs (AMD EPYC).", "PBEsol relaxation, in VASP, 4 runs (208 atoms): 1,105 to 2,419 s each on 32 vCPUs (AMD EPYC, Intel Xeon).", "r²SCAN single point with optical matrix elements, in VASP, 6 runs (208 atoms): 2,061 to 3,747 s each on 32 vCPUs (AMD EPYC).", "PBEsol single point with optical matrix elements, in VASP, 6 runs (208 atoms): 1,617 to 2,740 s each on 32 vCPUs (AMD EPYC, Intel Xeon).", "LDA single point with optical matrix elements, in VASP, 6 runs (208 atoms): 1,536 to 3,960 s each on 32 vCPUs (AMD EPYC)."]}